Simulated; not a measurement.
{"subject": "Segregation of P in place of Al to the Σ7 (321)[-111] symmetric tilt boundary of NiAl (CsCl type)", "series": ["Guests in place of Al at the Σ7 (321)[-111] symmetric tilt boundary of NiAl (CsCl type), in which the guest changes", "P in place of Al at the grain boundaries of NiAl (CsCl type), in which the boundary changes"], "method": "Plane-wave PAW r²SCAN, at a cutoff of 480 eV, with no spin–orbit coupling, zero-point energy or entropy. The periodic cell has 204 sites and one guest for every 0.92 nm² of the boundary, 9.1 Å from its images. Its size is fixed, and its second boundary, whose atoms are held, is 13.2 Å away. The learned potential PET-MAD proposed forms at the boundary from 57 starts. r²SCAN relaxed 7 of those forms, mostly the likeliest to be lowest. The perfect crystal, in a cell of 128 sites, was searched likewise. Throughout, the perfect crystal included, the guest replaces one Al atom. It may prefer another sort of site, which isn't compared here. A guest beside a vacancy wasn't tried, and a large one may lie lower there. Relaxations ran to 0.015 eV/Å, looser than the program's default, on 4 k-points with a Gaussian smearing of 0.25 eV. Each energy is a single point on 24 k-points, at a smearing of 0.15 eV, with a search for lower electronic states, extrapolated to no smearing. In those the program solves a few k-points and interpolates to the rest, which isn't its default, and the search's trials take a coarser mesh. The other cells' meshes are about as dense. The other methods are such single points on r²SCAN's lowest structures, scaled to their own volume of NiAl: PBEsol (360 eV, lengths × 0.9993) and RPBE (360 eV, lengths × 1.0186). Neighbours are an element's atoms up to 1.25 times as far as its nearest. A Bader charge is left out where the program warned that the basins are ill-defined. A segregation energy is a form's energy less that of the guest's lowest form in the perfect crystal, so a negative one means that the boundary binds it. Whether the guest would dissolve or precipitate isn't tested.", "known_errors": "In our tests on 6 cases in conducting compounds, twice the area moved the lowest segregation energy by 0.03 eV on average (3% of the mean size, and at most 0.05 eV), and the change in the work of separation by 0.02 eV on average (2% of the mean size, and at most 0.03 eV). Harder searches on other potentials found a form over 0.05 eV lower, in the bulk or at the boundary, in 1 of 20 random cases, and on the faces in 1 of 20. The wider cells were of NiAl, RuAl and TiN, the searches were in those, ZrN and TaN, and neither had a silicide or an antisite.", "lab_check": "Too few measurements could be compared to pass or fail our segregation energies in conducting compounds. Against the only one, a loosely measured free energy in NiAl, r²SCAN bound the guest too strongly, by 438% of the measured size.", "clean_boundary": {"method": "r²SCAN", "crystal": "CsCl type", "sigma": 7, "disorientation_deg": 38.21, "energy_J_m2": 1.101, "excess_volume_A": 0.23, "work_of_separation_J_m2": 3.0, "roomiest_hole_radius_A": 1.91, "roomiest_hole_radius_in_the_bulk_A": 1.6, "repeat_in_coincidence_cells": 1, "found_by": "A search of 787 trials on interatomic potentials, ranked by the learned PET-MAD, varied the grains' slide, the boundary's number of atoms and its repeat, at the crystal's composition. r²SCAN relaxed the lowest candidates, and this is the lowest of those that ended soundly, or the simplest that ties with it."}, "in_the_perfect_crystal": [{"form": "in place of Al", "r²SCAN": {"site_without_the_guest": {"neighbours": "8 Ni at a mean 2.48 Å and 6 Al at a mean 2.86 Å", "Voronoi_volume_A3": 11.7}, "guest_to_neighbours_A": {"Ni": [2.36, 2.36, 2.36, 2.36, 2.36, 2.36, 2.36, 2.36], "Al": [2.93, 2.93, 2.93, 2.93, 2.93, 2.93]}, "guest_Voronoi_volume_A3": 10.6, "largest_move_of_the_host_A": 0.12, "guest_Bader_charge_e": -0.57}}], "at_the_boundary": [{"form": "in place of Al, 1.5 Å from the plane (the tightest site)", "such_places_per_nm2": 3.26, "r²SCAN": {"site_without_the_guest": {"neighbours": "7 Ni at a mean 2.41 Å and 5 Al at a mean 2.74 Å", "Voronoi_volume_A3": 11.3}, "guest_to_neighbours_A": {"Ni": [2.24, 2.26, 2.26, 2.26, 2.28, 2.41, 2.45], "Al": [2.66, 2.68, 2.76, 2.9, 2.9]}, "guest_Voronoi_volume_A3": 10.4, "largest_move_of_the_host_A": 0.21, "guest_Bader_charge_e": -0.82, "segregation_energy_eV": -1.02}}, {"form": "in place of Al, 0.6 Å from the plane", "such_places_per_nm2": 3.26, "r²SCAN": {"site_without_the_guest": {"neighbours": "7 Ni at a mean 2.46 Å and 6 Al at a mean 2.88 Å", "Voronoi_volume_A3": 12.3}, "guest_to_neighbours_A": {"Ni": [2.24, 2.24, 2.29, 2.37, 2.37, 2.47, 2.49], "Al": [2.61, 2.77, 2.81, 2.95, 3.14]}, "guest_Voronoi_volume_A3": 11.2, "largest_move_of_the_host_A": 0.6, "guest_Bader_charge_e": -0.74, "segregation_energy_eV": -0.81}}, {"form": "in place of Al, 0.5 Å from the plane", "such_places_per_nm2": 3.26, "r²SCAN": {"site_without_the_guest": {"neighbours": "7 Ni at a mean 2.47 Å and 6 Al at a mean 2.85 Å", "Voronoi_volume_A3": 12.1}, "guest_to_neighbours_A": {"Ni": [2.2, 2.25, 2.27, 2.32, 2.35, 2.47, 2.51], "Al": [2.72, 2.81, 2.85, 2.88, 3.05, 3.16]}, "guest_Voronoi_volume_A3": 10.9, "largest_move_of_the_host_A": 0.25, "segregation_energy_eV": -0.61}}, {"form": "in place of Al, 2.1 Å from the plane", "such_places_per_nm2": 3.26, "r²SCAN": {"site_without_the_guest": {"neighbours": "7 Ni at a mean 2.46 Å and 6 Al at a mean 2.81 Å", "Voronoi_volume_A3": 11.9}, "guest_to_neighbours_A": {"Ni": [2.25, 2.27, 2.31, 2.32, 2.35, 2.44, 2.47], "Al": [2.69, 2.77, 2.87, 2.87, 2.93, 3.03]}, "guest_Voronoi_volume_A3": 10.9, "largest_move_of_the_host_A": 0.15, "guest_Bader_charge_e": -0.71, "segregation_energy_eV": -0.46}}, {"form": "in place of Al, 1.1 Å from the plane", "such_places_per_nm2": 3.26, "r²SCAN": {"site_without_the_guest": {"neighbours": "8 Ni at a mean 2.52 Å and 6 Al at a mean 3.00 Å", "Voronoi_volume_A3": 12.7}, "guest_to_neighbours_A": {"Ni": [2.18, 2.28, 2.32, 2.33, 2.34, 2.39, 2.43], "Al": [2.79, 2.88, 3.0, 3.0, 3.01]}, "guest_Voronoi_volume_A3": 10.9, "largest_move_of_the_host_A": 0.72, "guest_Bader_charge_e": -0.53, "segregation_energy_eV": -0.32}}, {"form": "in place of Al, 2.8 Å from the plane", "such_places_per_nm2": 3.26, "r²SCAN": {"site_without_the_guest": {"neighbours": "8 Ni at a mean 2.50 Å and 6 Al at a mean 2.87 Å", "Voronoi_volume_A3": 12.0}, "guest_to_neighbours_A": {"Ni": [2.23, 2.26, 2.31, 2.34, 2.34, 2.34, 2.38, 2.42], "Al": [2.83, 2.88, 2.93, 2.93, 3.02, 3.09]}, "guest_Voronoi_volume_A3": 10.3, "largest_move_of_the_host_A": 0.63, "guest_Bader_charge_e": -0.52, "segregation_energy_eV": -0.26}}, {"form": "in place of Al, 1.8 Å from the plane (the roomiest site)", "such_places_per_nm2": 3.26, "r²SCAN": {"site_without_the_guest": {"neighbours": "7 Ni at a mean 2.55 Å and 7 Al at a mean 2.99 Å", "Voronoi_volume_A3": 13.5}, "guest_off_that_site_A": 0.31, "guest_to_neighbours_A": {"Ni": [2.27, 2.29, 2.32, 2.38, 2.4, 2.46, 2.54], "Al": [2.77, 2.83, 2.86, 2.93, 3.04]}, "guest_Voronoi_volume_A3": 12.1, "largest_move_of_the_host_A": 0.64, "guest_Bader_charge_e": -0.61, "segregation_energy_eV": -0.19}}], "lowest_form": {"segregation_energy_eV": {"r²SCAN": -1.02, "PBEsol": -0.93, "RPBE": -0.89}, "agreement": "The methods agree on the sign. In r²SCAN, PBEsol and RPBE the boundary binds the guest. They span 0.13 eV, or 13% of the largest."}, "cohesion": {"method": "The cell is parted at the weakest cut that was found for the clean boundary (others may be as weak) by 13 Å of vacuum, with a dipole correction, and relaxed. The change in the work of separation is the guest's energy on the faces less that in its lowest form at the boundary (Rice and Wang's measure), so a positive one strengthens it and a negative one embrittles it. This is ideal brittle parting, with no plasticity, and it matters only as far as the guest gathers there. r²SCAN relaxed 2 of the potential's forms on the faces.", "lab_check": "Too few measurements could be compared to pass or fail our changes to cohesion in conducting compounds. r²SCAN had the right sign for 0 of 2 guests that mechanical tests find to strengthen NiAl's boundaries, or for 2 of 2 with the guest left where the cut finds it. No other compound was checked.", "with_the_guest_in_its_lowest_form_on_or_just_under_either_face": {"form": "in place of Al, in the outermost plane of a face that ends in Al and Ni", "r²SCAN": {"site_without_the_guest": {"neighbours": "5 Ni at a mean 2.47 Å and 3 Al at a mean 2.82 Å"}, "guest_to_neighbours_A": {"Ni": [2.3, 2.3, 2.33, 2.38, 2.39], "Al": [2.74, 2.78, 2.83]}, "largest_move_of_the_host_A": 0.14, "guest_Bader_charge_e": -0.69, "change_in_work_function_eV": 0.04, "segregation_energy_eV": -1.79}, "change_in_work_of_separation_eV_per_guest": {"r²SCAN": -0.76, "PBEsol": -0.59, "RPBE": -0.78}, "at_this_coverage": {"r²SCAN": {"J_m2": -0.13, "percent_of_the_clean_work": -4.4}}, "agreement": "The methods agree on the sign. In r²SCAN, PBEsol and RPBE it lowers the work of separation of the boundary. They span 0.19 eV, or 24% of the largest."}, "with_the_guest_left_where_that_cut_finds_it": {"form": "in place of Al, 0.8 Å beneath the outermost plane of a face that ends in Al and Ni, though open to the vacuum", "r²SCAN": {"site_without_the_guest": {"neighbours": "6 Ni at a mean 2.49 Å and 4 Al at a mean 2.88 Å"}, "guest_to_neighbours_A": {"Ni": [2.21, 2.32, 2.33, 2.35, 2.4, 2.41], "Al": [2.84, 2.85, 2.9, 2.97]}, "largest_move_of_the_host_A": 0.18, "guest_Bader_charge_e": -0.58, "change_in_work_function_eV": -0.01, "segregation_energy_eV": -1.2}, "change_in_work_of_separation_eV_per_guest": {"r²SCAN": -0.18, "PBEsol": -0.09, "RPBE": -0.23}, "at_this_coverage": {"r²SCAN": {"J_m2": -0.03, "percent_of_the_clean_work": -1.0}}, "agreement": "The methods agree on the sign. In r²SCAN, PBEsol and RPBE it lowers the work of this parting, which isn't the easiest. They span 0.14 eV, or 61% of the largest."}}, "structure": {"about": "The lowest form at the boundary, relaxed in r²SCAN, in Å, from the guest outwards. The boundary is normal to z.", "cell": [[8.267, -6.186, 0.0], [6.614, 6.186, 0.0], [0.0, 0.0, 26.488]], "atoms": "P 0.00 0.00 0.00; Ni 0.92 -2.02 0.28; Ni -0.91 -0.40 -2.02; Ni 0.76 1.71 -1.26; Ni 0.91 -0.11 2.07; Ni -0.73 1.92 1.01; Ni -2.41 0.06 0.01; Ni 2.45 0.06 0.01; Al -1.54 -0.21 2.15; Al 1.59 -0.50 -2.10; Al -1.57 -2.25 -0.30; Al 1.70 2.10 1.05; Al -1.70 1.99 -1.25; Ni -0.74 -2.51 2.74; Al -0.01 -2.61 -2.78; Al -0.04 1.35 -3.58; Ni -0.60 1.57 3.59; Al 0.09 3.97 -0.32; Al -3.38 -0.48 -2.07; Al 1.74 -2.45 2.64; Al 3.29 1.93 -1.23; Al -3.31 2.03 1.04; Al 3.36 -2.21 -0.31; Al 3.42 -0.19 2.14; Al 0.01 -4.14 1.03; Al 0.12 -0.71 4.30; Al 1.83 1.53 3.65; Ni -3.92 -2.10 0.21; Ni 0.76 -0.86 -4.32; Ni 2.43 1.38 -3.52; Ni -2.43 -2.63 -2.78; Ni -4.00 -0.16 2.14; Ni 3.99 -0.41 -2.12; Ni -2.51 1.39 -3.52; Ni -0.78 3.56 -2.82; Ni 2.52 -2.63 -2.83; Ni -2.30 4.03 0.21; Ni -0.84 -4.38 -1.32; Ni 0.94 3.71 2.74; Al 1.64 -4.24 -1.24; Ni -4.14 1.84 -1.31; Al -1.71 -0.85 -4.34; Ni 4.20 2.00 1.07; Al 1.65 3.56 -2.73; Al -1.54 3.71 2.60; Al -3.20 -2.46 2.64; Al 4.95 -0.01 0.00; Ni 2.51 -4.14 1.05; Al -4.96 0.03 0.01; Ni -2.37 -0.74 4.31; Al -3.12 1.53 3.66; Ni 2.58 -0.73 4.28; Al 3.25 -0.85 -4.38; Ni 4.23 -2.49 2.71; Al -3.32 3.60 -2.77; Ni 4.36 1.55 3.60; Ni 1.00 -2.89 5.05; Al 0.19 -4.66 3.66; Ni -0.87 0.91 -5.85; Ni 0.79 -4.80 -3.53; Ni -0.84 -3.07 -5.11; Ni 0.82 3.11 -5.10; Al -1.49 -2.89 5.09; Al 0.16 3.30 5.08; Ni 0.96 1.08 5.88; Ni -4.20 -0.87 -4.30; Al -1.50 1.08 5.84; Al 1.61 0.90 -5.86; Al 1.63 -3.06 -5.10; Ni 0.83 -6.13 0.00; Al -1.67 3.13 -5.09; Al 4.92 1.36 -3.58; Ni 5.91 -0.16 2.14; Al -5.00 1.35 -3.57; Ni -5.91 -0.43 -2.12; Ni -2.30 3.30 5.05; Al -4.84 -0.71 4.32; Ni 2.65 3.30 5.05; Al 5.08 -0.72 4.32; Ni -0.69 -1.13 6.59; Al -0.03 -1.29 -6.63; Ni -5.55 1.57 3.59; Al 3.47 -2.88 5.08; Al -3.32 -3.06 -5.07; Al -3.35 0.90 -5.85; Al -6.50 -0.18 2.14; Al 3.45 1.07 5.84; Al 6.54 -0.48 -2.09; Al -0.06 5.33 -4.37; Al 1.79 -1.13 6.61; Ni -0.72 5.43 4.29; Ni -4.00 1.08 5.89; Ni -2.51 -1.29 -6.63; Ni 2.45 -1.29 -6.65; Ni 4.10 0.92 -5.87; Ni 5.72 -0.86 -4.33; Ni 4.11 -3.08 -5.11; Al -3.17 -1.13 6.62; Al -0.05 2.68 -7.40; Al -0.04 -5.28 -5.86; Ni -0.69 2.85 7.38; Ni 4.28 -1.13 6.60; Al 1.80 -5.11 5.84; Al 0.14 -3.33 7.38; Al 1.80 2.86 7.38; Al 0.12 0.64 8.16; Ni 0.80 -3.50 -7.37; Ni 2.45 2.68 -7.35; Ni -2.51 2.68 -7.36; Ni 0.76 0.46 -8.19; Ni -0.85 4.89 -6.65; Ni -5.82 0.91 -5.86; Al -1.71 0.46 -8.16; Al -1.70 -3.50 -7.40; Al 4.93 -1.29 -6.63; Al -4.99 -1.29 -6.62; Ni 5.92 1.08 5.89; Ni -2.34 -3.34 7.38; Al -1.51 5.05 6.61; Ni -2.37 0.66 8.13; Ni 2.62 -3.34 7.38; Al -3.16 2.86 7.38; Ni 2.59 0.65 8.13; Ni -5.65 -1.13 6.60; Al 3.25 0.46 -8.17; Al 3.26 -3.50 -7.40; Ni 1.00 -1.56 8.92; Al -1.49 -1.57 8.87; Ni -0.81 -1.68 -8.95; Ni -4.20 0.46 -8.19; Al 1.65 -1.72 -8.93; Al -4.84 0.64 8.16; Al 5.08 0.64 8.16; Al 3.47 -1.57 8.87; Al -3.31 -1.72 -8.92; Ni 0.94 -5.53 8.13; Ni -3.96 -1.56 8.92; Ni -0.95 2.19 -9.65; Al 1.57 2.23 -9.58; Al 0.16 4.62 8.87; Ni 5.72 0.46 -8.19; Ni 4.14 -1.68 -8.95; Ni 0.84 4.50 -8.94; Ni 0.96 2.37 9.72; Al -1.52 2.41 9.67; Al -1.66 4.47 -8.92; Ni -2.30 4.63 8.92; Al -0.08 -3.96 -9.58; Al -3.39 2.23 -9.58; Ni -0.69 -3.81 9.71; Ni -0.77 0.21 10.44; Al 1.79 -3.78 9.67; Al 3.44 2.41 9.67; Al -6.67 0.46 -8.16; Al 0.01 0.03 -10.63; Al 1.75 0.18 10.49; Ni 4.01 2.19 -9.65; Ni 2.35 -4.00 -9.65; Ni -3.99 2.37 9.71; Ni -2.47 0.07 -10.53; Ni 2.49 0.07 -10.53; Al -3.21 0.18 10.49; Ni 4.19 0.21 10.43; Al 0.18 -1.94 11.15; Ni 0.81 -2.28 -11.10; Al -1.66 -2.24 -11.10; Ni -2.24 -2.00 11.12; Ni 2.72 -2.00 11.12; Al -4.95 0.03 -10.63; Al 4.97 0.03 -10.63; Al -0.01 3.95 -11.10; Al 3.30 -2.24 -11.10; Ni -0.59 4.19 11.12; Ni -5.73 0.21 10.44; Ni -2.49 3.91 -11.10; Ni -4.15 -2.28 -11.10; Al 0.10 1.84 12.01; Ni 0.84 -6.12 -10.53; Al -4.78 -1.94 11.16; Ni -0.79 1.76 -12.17; Ni -2.39 1.94 11.94; Ni 2.57 1.94 11.94; Al 5.14 -1.94 11.16; Al 1.74 1.73 -12.20; Al 6.71 0.18 10.49; Ni 0.92 -4.24 11.94; Al -3.22 1.73 -12.20; Al -1.56 -4.34 12.01; Ni 4.17 1.76 -12.17; Al 0.09 -4.46 -12.20; Al -1.63 -0.20 12.94; Al -4.86 1.84 12.01; Ni 0.76 -0.26 -13.09; Ni 2.52 -4.43 -12.17; Al 3.33 -0.20 12.94; Ni -0.73 -2.46 -13.24; Al 1.76 -2.42 -13.24; Ni -4.20 -0.26 -13.09; Ni 0.93 3.72 -13.24; Al -3.20 -2.42 -13.24; Al -1.54 3.77 -13.24; Ni 4.23 -2.46 -13.24; Ni 5.72 -0.26 -13.09; Al -6.59 -0.20 12.94"}, "run_times": ["relaxations with the learned potential PET-MAD, which propose the guest's sites, 3 runs (128 to 204 atoms): 53 to 412 s each on 16 vCPUs (AMD EPYC, Intel Xeon).", "r²SCAN relaxation, 2 runs (128 atoms): 86 to 170 s each on 8 vCPUs (AMD EPYC).", "r²SCAN single point, with a search for lower electronic states, in the DFT code, 3 runs (128 to 204 atoms): 30 to 73 s each on one H200.", "r²SCAN single point, with a search for lower electronic states, in the DFT code, 8 runs (128 to 204 atoms): 319 to 4,574 s each on 16 vCPUs (AMD EPYC, Intel Xeon).", "PBEsol stresses of the perfect crystal, for its lattice, in the DFT code (2 atoms): 5 s on 16 vCPUs (AMD EPYC).", "PBEsol single point, with a search for lower electronic states, in the DFT code, 3 runs (128 to 204 atoms): 17 to 28 s each on one H200.", "PBEsol single point, with a search for lower electronic states, in the DFT code (128 atoms): 56 s on 16 vCPUs (AMD EPYC).", "RPBE stresses of the perfect crystal, for its lattice, in the DFT code (2 atoms): 7 s on 16 vCPUs (AMD EPYC).", "RPBE single point, with a search for lower electronic states, in the DFT code, 3 runs (128 to 204 atoms): 20 to 34 s each on one H200.", "RPBE single point, with a search for lower electronic states, in the DFT code (128 atoms): 88 s on 16 vCPUs (AMD EPYC).", "r²SCAN relaxation, 2 runs (204 atoms): 14 s each on one H200.", "r²SCAN relaxation, 12 runs (204 atoms): 95 to 572 s each on 16 vCPUs (AMD EPYC, AMD EPYC 9R45, Intel Xeon).", "PBEsol single point, with a search for lower electronic states, in the DFT code, 3 runs (204 atoms): 25 to 32 s each on one H100.", "RPBE single point, with a search for lower electronic states, in the DFT code, 3 runs (204 atoms): 33 to 39 s each on one H100.", "r²SCAN relaxation, 3 runs (204 atoms): 13 to 15 s each on one H100.", "r²SCAN single point, with a search for lower electronic states, in the DFT code, 2 runs (204 atoms): 74 to 77 s each on one H100."]}